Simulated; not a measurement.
{"formula": "TlAg2PtBr8", "space_group": "P-1", "property": "plasma frequency and Fermi velocity", "method": {"name": "r²SCAN+rVV10", "program": "The DFT code and BoltzTraP2 26.3.1", "known_error": "In our tests on 28 metals, its plasma frequencies missed the measured ones by 13% in the median and were mostly too high, most of all in the magnets Fe and FeSn, at 1.7 and 2.6 times the measured."}, "notes": ["BoltzTraP2 interpolated the bands from 820 irreducible k-points. The sums over the Fermi surface are at 300 K, without spin–orbit coupling. The plasma frequency is Drude's, unscreened. All electrons are taken to have one mean free path λ, which isn't calculated. Correlations that make electrons heavier are left out."], "caution": "Some of these results are doubtful; see the notes after them.", "structure": {"cell": {"a": 6.24, "b": 6.434, "c": 8.532, "alpha": 85.26, "beta": 84.46, "gamma": 88.27}, "sites": [["Tl", "1a", 0, 0, 0], ["Ag", "2i", 0.4083, 0.443, 0.2423], ["Pt", "1b", 0, 0, 0.5], ["Br", "2i", 0.1886, 0.7877, 0.706], ["Br", "2i", 0.2594, 0.8651, 0.2895], ["Br", "2i", 0.2377, 0.2979, 0.5213], ["Br", "2i", 0.3064, 0.3314, 0.9635]], "relaxed_in": "r²SCAN+rVV10", "starting_structure": "a calculated one from the Alexandria database"}, "values": {"plasma_frequency_eV": 1.56, "rms_fermi_velocity_1e5_m_per_s": 3.37, "resistivity_times_mean_free_path_1e-16_ohm_m2": 70.8, "lowest_plasma_frequency_eV": 0.37, "highest_plasma_frequency_eV": 2.64, "resistivity_times_mean_free_path_along_best_axis_1e-16_ohm_m2": 24.8, "resistivity_times_mean_free_path_along_worst_axis_1e-16_ohm_m2": null}, "ground_state": {"method": "r²SCAN+rVV10", "program": "dft", "energy_above_hull_meV_per_atom": 74, "magnetic_order": "none"}, "notes_on_the_results": {"notes": ["The plasma frequency is 2.64 eV along [110], 0.42 at 6° from [1−11] and 0.37 at 7° from [1−1−1], with a root mean square of 1.56. On their own k-mesh, these sums have 0.23 states per eV and atom at the Fermi level.", "The resistivity times λ is 24.8 × 10⁻¹⁶ Ω m² along [110], 865 at 15° from [1−11] and 1100 at 13° from [1−1−1], with a harmonic mean of 70.8. A product of over 999 isn't given as a value, since it is only rough, and the k-mesh's noise can make it far too low.", "Its free electrons move almost only along one direction. Such a metal often opens a gap by a Peierls distortion, which needs a larger cell or less symmetry than the relaxation allows.", "The remaining notes are on the crystal's structure and ground state.", "The ground state's Fermi level lies about 0.3 eV below a gap of about 0.3 eV, with 1 hole between them for every 12 atoms.", "In our runs, under 1% of the halogen-rich crystals that began from a measured structure were metals without moments. So the real crystal may distort, split its valences or take moments, and have a gap, though HSE06 seldom opened one in such a metal's own structure."]}, "run_times": {"this_property": ["r²SCAN+rVV10 single point with band energies, 5 runs (12 atoms, 144 k-points): from 13 s (bands at 322 k-points) to 43 s (bands at 820 k-points) on 16 vCPUs, summing to 2.2 min.", "BoltzTraP2, band interpolation and Boltzmann transport, 3 runs (12 atoms, 2 bands): from 3 s (114 irreducible k-points) to 4 s (820 irreducible k-points) on 4 vCPUs (AMD EPYC), summing to 10 s.", "Together these used 37 vCPU-minutes."]}}